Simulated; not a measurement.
{"series": "A molecule breaks one of a surface atom's bonds (the proton's relay: none; the surface: Si₀.₅Ge₀.₅(100)-(2×1), with one F on each dimer atom; the site: 2; the bond: to *Si (a back bond); the atom's end groups: F₃; the atom's bonds to the solid: 1; the earlier steps: 2 × F₂)", "what_changes": "the etchant", "about": "These values are gathered from the members' own records, and the series may have further members that aren't given here. A pair of members is compared in the methods that have both. The methods disagree on it if two put it in opposite orders, each by more than any stated margin, and it's otherwise too close to tell if one is within that margin. Signs are counted likewise. A percentage is null where the mean size is within the margin. Agreement between methods doesn't show that they're right.", "quantities": [{"quantity": "the adsorption energy, in eV", "methods_and_checks": ["Plane-wave PAW DFT on slabs in the DFT code, with no zero-point terms. A learned potential proposed the structures, r²SCAN+rVV10 converged them, and any other method is a single point on those. Where 17 saddles from the same search were set against experiments, mostly for small molecules on silicon and metals, r²SCAN+rVV10's energy from the gas was off by 0.38 eV on average (70% of their mean size), and too low in 16. Against seven measured activation energies of eliminations from silanes, halodisilanes and germanes in the gas, r²SCAN+rVV10 with zero-point terms was off by 0.18 eV on average (8%), and missed our mark on the changes between like reactions (0.28 eV off, or about 100% of their mean size). On those molecules ωB97M-V (7%) and CCSD(T) (5%) met our marks. The highest step of one atom's removal didn't predict the measured activation energies of eight whole etches of Si and SiO₂, and missed our mark. Three of those, all by halogens or their atoms, had a stage for which no path to a stable product was found, and the other five were off by 0.8 eV on average (about 80%). RPBE has no dispersion term, so can put a state that dispersion binds, as it does a large adsorbed molecule, far too high. The methods' agreement is therefore also counted without it."], "members": [{"member": "F₂", "note": "Its own record lists a doubt. A search for the etchant's first reaction there has a record of its own. Earlier steps left its group in a pit, and the value includes the relief of any strain there.", "r²SCAN+rVV10": -0.23, "HSE06-D3(BJ)": -0.04, "rev-vdW-DF2": -0.14, "RPBE": 0.19, "ωB97M-V": -0.15}, {"member": "HF", "note": "Its own record lists a doubt. Earlier steps left its group in a pit, and the value includes the relief of any strain there.", "r²SCAN+rVV10": -0.54, "HSE06-D3(BJ)": -0.41, "rev-vdW-DF2": -0.43, "RPBE": 0.02, "ωB97M-V": -0.53}], "agreement": {"margin": 0.03, "all methods but RPBE": {"on_each_member's_sign": {"agree": 2, "disagree": 0}, "on_each_pair's_order": {"agree": 1, "disagree": 0}}, "all methods": {"on_each_member's_sign": {"agree": 0, "disagree": 1, "too_close_to_tell": 1}, "on_each_pair's_order": {"agree": 1, "disagree": 0}}, "HSE06-D3(BJ) against r²SCAN+rVV10": {"on_each_member's_sign": {"agree": 2, "disagree": 0}, "on_each_pair's_order": {"agree": 1, "disagree": 0}, "mean_difference": 0.16, "mean_absolute_difference_as_percent_of_the_mean_size": 41.6, "mean_absolute_difference_in_changes_between_members_as_percent_of_their_mean_size": 19.4}, "rev-vdW-DF2 against r²SCAN+rVV10": {"on_each_member's_sign": {"agree": 2, "disagree": 0}, "on_each_pair's_order": {"agree": 1, "disagree": 0}, "mean_difference": 0.1, "mean_absolute_difference_as_percent_of_the_mean_size": 26.0, "mean_absolute_difference_in_changes_between_members_as_percent_of_their_mean_size": 6.5}, "ωB97M-V against r²SCAN+rVV10": {"on_each_member's_sign": {"agree": 2, "disagree": 0}, "on_each_pair's_order": {"agree": 1, "disagree": 0}, "mean_difference": 0.045, "mean_absolute_difference_as_percent_of_the_mean_size": 11.7, "mean_absolute_difference_in_changes_between_members_as_percent_of_their_mean_size": 22.6}, "RPBE against r²SCAN+rVV10": {"on_each_member's_sign": {"agree": 0, "disagree": 1, "too_close_to_tell": 1}, "on_each_pair's_order": {"agree": 1, "disagree": 0}, "mean_difference": 0.49, "mean_absolute_difference_as_percent_of_the_mean_size": 127.3, "mean_absolute_difference_in_changes_between_members_as_percent_of_their_mean_size": 45.2}}}, {"quantity": "the reaction energy, in eV", "methods_and_checks": ["Plane-wave PAW DFT on slabs in the DFT code, with no zero-point terms. A learned potential proposed the structures, r²SCAN+rVV10 converged them, and any other method is a single point on those. Where 17 saddles from the same search were set against experiments, mostly for small molecules on silicon and metals, r²SCAN+rVV10's energy from the gas was off by 0.38 eV on average (70% of their mean size), and too low in 16. Against seven measured activation energies of eliminations from silanes, halodisilanes and germanes in the gas, r²SCAN+rVV10 with zero-point terms was off by 0.18 eV on average (8%), and missed our mark on the changes between like reactions (0.28 eV off, or about 100% of their mean size). On those molecules ωB97M-V (7%) and CCSD(T) (5%) met our marks. The highest step of one atom's removal didn't predict the measured activation energies of eight whole etches of Si and SiO₂, and missed our mark. Three of those, all by halogens or their atoms, had a stage for which no path to a stable product was found, and the other five were off by 0.8 eV on average (about 80%). RPBE has no dispersion term, so can put a state that dispersion binds, as it does a large adsorbed molecule, far too high. The methods' agreement is therefore also counted without it."], "members": [{"member": "F₂", "note": "Its own record lists a doubt. A search for the etchant's first reaction there has a record of its own. Earlier steps left its group in a pit, and the value includes the relief of any strain there.", "r²SCAN+rVV10": -7.65, "HSE06-D3(BJ)": -7.54, "rev-vdW-DF2": -7.39, "RPBE": -7.82, "ωB97M-V": -7.66}, {"member": "HF", "note": "Its own record lists a doubt. Earlier steps left its group in a pit, and the value includes the relief of any strain there.", "r²SCAN+rVV10": -1.34, "HSE06-D3(BJ)": -1.29, "rev-vdW-DF2": -1.33, "RPBE": -1.99, "ωB97M-V": -1.32}], "agreement": {"margin": 0.03, "all methods but RPBE": {"on_each_member's_sign": {"agree": 2, "disagree": 0}, "on_each_pair's_order": {"agree": 1, "disagree": 0}}, "all methods": {"on_each_member's_sign": {"agree": 2, "disagree": 0}, "on_each_pair's_order": {"agree": 1, "disagree": 0}}, "HSE06-D3(BJ) against r²SCAN+rVV10": {"on_each_member's_sign": {"agree": 2, "disagree": 0}, "on_each_pair's_order": {"agree": 1, "disagree": 0}, "mean_difference": 0.08, "mean_absolute_difference_as_percent_of_the_mean_size": 1.8, "mean_absolute_difference_in_changes_between_members_as_percent_of_their_mean_size": 1.0}, "rev-vdW-DF2 against r²SCAN+rVV10": {"on_each_member's_sign": {"agree": 2, "disagree": 0}, "on_each_pair's_order": {"agree": 1, "disagree": 0}, "mean_difference": 0.135, "mean_absolute_difference_as_percent_of_the_mean_size": 3.0, "mean_absolute_difference_in_changes_between_members_as_percent_of_their_mean_size": 4.0}, "ωB97M-V against r²SCAN+rVV10": {"on_each_member's_sign": {"agree": 2, "disagree": 0}, "on_each_pair's_order": {"agree": 1, "disagree": 0}, "mean_difference": 0.005, "mean_absolute_difference_as_percent_of_the_mean_size": 0.3, "mean_absolute_difference_in_changes_between_members_as_percent_of_their_mean_size": 0.5}, "RPBE against r²SCAN+rVV10": {"on_each_member's_sign": {"agree": 2, "disagree": 0}, "on_each_pair's_order": {"agree": 1, "disagree": 0}, "mean_difference": -0.41, "mean_absolute_difference_as_percent_of_the_mean_size": 9.1, "mean_absolute_difference_in_changes_between_members_as_percent_of_their_mean_size": 7.6}}}]}